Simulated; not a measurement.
{"formula": "Hg3O(AsO4)", "space_group": "P2_1/c", "property": "refractive index and optical absorption", "method": {"name": "r²SCAN by independent particles, moved to HSE06's gap, without excitons, local fields, phonons or spin–orbit coupling", "program": "dft", "known_error": "In our tests on 54 crystals with direct gaps over 1.2 eV, it missed the refractive index measured below the gap by 3% on average, while Abbe numbers were about a quarter too high, and absorption near the edge was often only half the measured."}, "notes": ["Local fields, which are strong in a molecule or a molecular ion, would lower the index most along its bonds, and can halve the birefringence. If p, d or f levels of Hg form a band edge, spin–orbit coupling mixes them, which can brighten a weak or forbidden transition, though not one that parity forbids, and can shrink the spread between polarisations.", "The onsets share the error of HSE06's gap. In our tests on 150 semiconductors to which it gave 1 to 4 eV, HSE06 missed the measured gap by 0.3 eV on average, and was up to about 1 eV too narrow in ionic ones.", "Coordinates of k are in the reciprocal axes of the conventional cell.", "The remaining notes are on the crystal's structure and ground state.", "The gap in r²SCAN is typically 20 to 30% too narrow, by our tests."], "structure": {"cell": {"a": 7.06, "b": 9.103, "c": 10.538, "beta": 122.09}, "sites": [["Hg", "4e", 0.0415, 0.131, 0.0524], ["Hg", "4e", 0.2292, 0.0089, 0.4867], ["Hg", "4e", 0.3422, 0.1383, 0.845], ["As", "4e", 0.2985, 0.7405, 0.2907], ["O", "4e", 0.0469, 0.6781, 0.2468], ["O", "4e", 0.1433, 0.1372, 0.6157], ["O", "4e", 0.3299, 0.7313, 0.1433], ["O", "4e", 0.3454, 0.5824, 0.8553], ["O", "4e", 0.4894, 0.1315, 0.0749]], "relaxed_in": "r²SCAN", "starting_structure": "a calculated one from the Materials Project"}, "values": {"refractive_index_at_long_wavelengths": 2.18, "electronic_permittivity": 4.77, "refractive_index_at_589_nm": 2.33, "refractive_index_at_589_nm_by_polarisation": {"at 15° from a": 2.18, "at 17° from c": 2.36, "along b": 2.44}, "birefringence_at_long_wavelengths": 0.161, "birefringence_at_589_nm": 0.26, "abbe_number": null, "onset_of_direct_absorption_at_1_per_μm_eV": 2.75, "onset_above_band_gap_eV": 0.11, "onset_of_direct_absorption_at_10_per_μm_eV": 2.94, "direct_absorption_at_589_nm_per_μm": 0, "efficiency_of_an_ideal_solar_cell_0.5_μm_thick_by_direct_absorption_percent": 7.8}, "ground_state": {"method": "r²SCAN", "program": "dft", "energy_above_hull_meV_per_atom": 0, "magnetic_order": "none"}, "notes_on_the_results": {"notes": ["Every transition is moved up by 0.74 eV, which makes the least direct gap 2.69 eV, as in HSE06. The band gap in HSE06 is 2.63 eV, and without phonons nothing is absorbed between the two.", "The transition across r²SCAN's least direct gap, at a point near k = (0, 0.39, 0), is weak: its Kane energy 2|p|²/m is 0.01 eV, as a mean over polarisations. The first transition at that point whose mean Kane energy is 1 eV or more lies 2.55 eV higher.", "Some polarisation reaches 1 per μm at 2.73 eV, and at 2.87 eV all of them do, a spread of 0.14 eV. The first polarisation lies along b and the last at 17° from a, 90° apart.", "Up to 10 eV, the mean ε₂, smoothed by 0.1 eV, has peaks of 2.7 at 3.3 eV, 4.0 at 5.6 eV and 4.0 at 6.6 eV.", "The mean index rises by 0.1760 from 656 to 486 nm, for an Abbe number of 7.6, which doesn't count, since the crystal absorbs at or near those wavelengths.", "Sunlight (AM1.5G) offers 4.7 mA/cm² above the band gap of 2.63 eV, of which a film 500 nm thick on a mirror, with no reflection at its front, absorbs 3.6 by direct transitions. With only the radiative loss of a perfect absorber with that gap, a film's efficiency would be 7.8%."]}, "run_times": {"this_property": ["HSE06 single point with band energies (36 atoms, 24 k-points, bands at 7 k-points): 65 s on 32 vCPUs (AMD EPYC).", "r²SCAN single point with independent-particle optics (36 atoms, 36 k-points, 328 bands, k·p interpolation between the k-points): 84 s on 16 vCPUs (Intel Xeon).", "r²SCAN single point with independent-particle optics (36 atoms, 36 k-points, 1 k-point for the optics, 53 empty bands): 49 s on 16 vCPUs (Intel Xeon).", "Together these used 70 vCPU-minutes."]}}